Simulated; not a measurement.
{"formula": "Ca12Ag6Ga", "space_group": "Im-3", "property": "electric field gradients and quadrupole couplings", "method": {"name": "r²SCAN", "program": "dft", "known_error": "In our tests on 74 crystals, 83 quadrupole couplings of various elements lay typically 10% from the measured ones, and within 25% four times in five, though small ones can be far off."}, "notes": ["The gradients are for atoms at rest. Vzz is the tensor's principal value of largest size. A coupling is the size of eQVzz/h, for the isotope's tabulated quadrupole moment Q (Stone, IAEA, INDC(NDS)-0833, 2021)."], "caution": "Some of these results are doubtful; see the notes after them.", "structure": {"cell": {"a": 10.468}, "sites": [["Ca", "24g", 0, 0.181, 0.2896], ["Ag", "12e", 0.1306, 0, 0.5], ["Ga", "2a", 0, 0, 0]], "relaxed_in": "r²SCAN", "starting_structure": "a calculated one from the Alexandria database"}, "values": {"sites": {"Ca": {"Vzz_1e21_V_per_m2": 1.2, "asymmetry": 0.5, "Vzz_axis": "along ⟨100⟩", "isotope": "43Ca", "quadrupole_coupling_size_MHz": 1.18, "highest_NQR_line_MHz": 0.246}, "Ag": {"Vzz_1e21_V_per_m2": 7.4, "asymmetry": 0.37}, "Ga": {"Vzz_1e21_V_per_m2": 0.0}}}, "ground_state": {"method": "r²SCAN", "program": "dft", "energy_above_hull_meV_per_atom": 66, "magnetic_order": "none"}, "notes_on_the_results": {"notes": ["At Ag, a coarser mesh of k-points may change the gradient by up to a quarter, or by 0.04 × 10²¹ V/m² where it is small."]}, "run_times": {"this_property": ["r²SCAN single point with electric field gradients, 2 runs (19 atoms): 12 s (6×6×6 k-mesh) and 18 s (7×7×7 k-mesh) on 16 vCPUs (Intel Xeon)."]}}